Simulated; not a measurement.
{"formula": "Zr2Au3", "space_group": "I4/mmm", "property": "orbital make-up of the electronic states", "method": {"name": "r²SCAN, with Löwdin's projections of the states", "program": "our DFT code", "known_error": "In our tests on 61 crystals, our DFT code and VASP agreed within 0.05 eV on a centre and 1 point on a share nine times in ten, but another choice of orbitals often changes a share by 10 to 60% of itself, and typically moves a centre by 0.1 eV, or by 0.3 for an early metal's d and 0.7 for a metal's p."}, "notes": ["Our DFT code projects the states on free atoms' orbitals, made orthogonal by Löwdin's method, and our own script averages over energy, so counts and shares are approximate.", "A shell's centre is the mean energy of the middle 80% of its filled states, over all its element's atoms, and its marks are the means around their 10% and 90% points. Its count includes its share of the bonds, so a formally empty shell has one too.", "Energies are from the Fermi level, and states are counted down to −12 eV, or −17 for Zr 4d. A shell may have gaps between its marks, so its centre is a mean and needn't be a level. Weight in a distant band can pull a mark far out, and the centre too.", "Densities of states are of both spins, and are converged to about 5%, except beside narrow peaks and in dips. Those at the Fermi level are averaged over about 0.1 eV, so beside a steep edge they take in its tail.", "The rest of the states lies in shells that aren't named, such as most elements' outer s, or in no orbital, as between the atoms. Most metals' empty p shells aren't projected on, so their neighbours' counts and shares take in part of that weight.", "These states are calculated without spin–orbit coupling, which would split Au 5d."], "caution": "The crystal's structure or ground state is in some doubt; see the notes after the results.", "structure": {"cell": {"a": 3.533, "c": 15.464}, "sites": [["Zr", "4e", 0, 0, 0.393], ["Au", "2a", 0, 0, 0], ["Au", "4e", 0, 0, 0.2008]], "relaxed_in": "r²SCAN", "starting_structure": "a calculated one from the Alexandria database"}, "values": {"filled_shells": {"Zr 4d": {"electrons_per_atom": 3.1, "centre_eV": -2.59, "lower_mark_eV": -6.3, "upper_mark_eV": -0.3}, "Au 5d": {"electrons_per_atom": 9.5, "centre_eV": -5.25, "lower_mark_eV": -6.6, "upper_mark_eV": -3.9}}, "states_at_the_fermi_level_per_eV_per_atom": 0.62, "mean_states_per_eV_per_atom_in_ranges_from_the_fermi_level": {"−1.5 to 0 eV": 0.56, "−0.3 to 0 eV": 0.59, "0 to 0.3 eV": 0.62, "0 to 1.5 eV": 0.8}, "shares_at_the_fermi_level_percent": {"Zr 4d": 75, "Au 5d": 12, "the rest": 13}, "states_at_the_fermi_level_per_eV_per_atom_of_its_element": {"Zr 4d": 1.15, "Au 5d": 0.12}}, "ground_state": {"method": "r²SCAN", "program": "our DFT code", "energy_above_hull_meV_per_atom": 64, "magnetic_order": "antiferromagnetic", "kind_of_order_is_decided_in_this_method": false}, "notes_on_the_results": {"notes": ["Within 1.5 eV of the Fermi level the density of states, per eV and atom and averaged over about 0.1 eV, is highest (1.23) at +1.40 eV. Within 1.5 eV of the Fermi level it is lowest (0.40) at −1.45 eV.", "The remaining notes are on the crystal's structure and ground state.", "The magnetic order is undecided, since the lowest states are too close to rank with confidence. DFT often gives a metal weak moments that the real one lacks, so this one's may not be real."]}, "run_times": {"this_property": ["Our DFT code, r²SCAN single point with density of states (10 atoms, 300 k-points, 1,805-point k-mesh for the density of states, spin-polarised): 85 s on 16 vCPUs (Intel Xeon)."]}}